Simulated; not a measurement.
{"material": "amorphous Nb₀.₆Sc₀.₄O₂.₁ on GaN", "family": "amorphous insulators on GaN and silicon carbide", "design": {"channel": "GaN", "host": "Nb", "guest": "Sc", "share": 0.4, "nitrogen": 0}, "what": "one periodic stack of amorphous Nb₀.₆Sc₀.₄O₂.₁ and GaN(0001), with two interfaces", "formula": "Ga120Nb20Sc14H18N120O80", "method": "Quenched from the melt with the learned potential PET-MAD, and partly relaxed in r²SCAN with the channel's inner planes held. The barriers use this stack's line-up, HSE06 edges for the channel, and dielectric-dependent PBE0 edges for the vibrating glass. The channel is two mirrored halves, whose backs are capped with hydrogen and face each other across a gap.", "check_against_measurements": {"summary": "Barriers for holes were compared with 18 photoemission values from three groups, mostly of simple oxides on GaN. A change of insulator within one group's values was 0.63 eV off, against 1.03 eV for predicting no change, but among the metal oxides alone it was hardly better than predicting no change. Barriers for electrons failed the same check (1.6 eV off, no better than no change), and oxynitrides, the interface's own dipole and the other properties are unchecked.", "properties": {"barrier for holes": {"bar": "missed, with an error in a change of 0.63 eV, where 0.5 was allowed and predicting no change gives 1.03", "least_change_taken_as_resolved": "0.65 eV"}}, "failed": {"barrier for electrons": "an error in a change of 1.63 eV, against a bar of 0.50 and 1.60 for predicting no change"}}, "known_limit": "Against 12 measured cases on GaN and SiC, ten of this method's conduction edges were within about 0.8 eV, as often high as low. MgO's was about 3 eV too low, and that of an oxide of Al and Ti 1.5 eV too high. So a change in the barrier for electrons between insulators was no better than predicting none.", "caveats": ["By our own rule, a cell is partly crystallised if its cations' strongest Bragg peak is over half a perfect crystal's. Glassy ones have 0.15 to 0.4 of it, and some lie between.", "The hybrid's gaps of these glasses can miss those of real films by about 2 eV either way. Silica's is 9.9 eV against a measured 8.9 (Afanas'ev and Stesmans, 2000), and MgO's barriers on GaN are 2.3 eV for holes and 0.1 for electrons, against a measured 1.2 and 2.8 (Supardan and colleagues, 2019)."], "quench_ps": 13.8, "partly_crystallised": false, "strongest_bragg_peak_of_the_cations": 0.416, "barriers_ev": {"electrons": 1.3, "holes": 0.845}, "r2scan_gap_at_one_k_point_ev": 1.891, "largest_force_left_ev_angstrom": 0.055, "structure_from_learned_potential": {"lattice_angstrom": [[9.567, 5.524, 0.0], [-9.567, 5.524, 0.0], [0.0, 0.0, 50.532]], "sites_fractional": [["Ga", 0.0019, 0.4977, 0.5546], ["Ga", 0.1672, 0.8355, 0.5559], ["Ga", 0.0017, 0.0005, 0.5556], ["Ga", 0.1664, 0.329, 0.5541], ["Ga", 0.336, 0.6643, 0.5536], ["Ga", 0.3411, 0.167, 0.5563], ["Ga", 0.5052, 0.4972, 0.5565], ["Ga", 0.6681, 0.831, 0.5539], ["Ga", 0.4993, 0.9964, 0.5541], ["Ga", 0.6762, 0.3368, 0.5561], ["Ga", 0.8391, 0.6681, 0.5552], ["Ga", 0.8323, 0.162, 0.5531], ["N", 0.1695, 0.668, 0.5433], ["N", 0.3345, 0.9987, 0.5425], ["N", 0.172, 0.1653, 0.5435], ["N", 0.3366, 0.4969, 0.543], ["N", 0.501, 0.8307, 0.5419], ["N", 0.5062, 0.3328, 0.5428], ["N", 0.6694, 0.6646, 0.5426], ["N", 0.8348, 0.9959, 0.5415], ["N", 0.6653, 0.165, 0.5428], ["N", 0.8392, 0.502, 0.5422], ["N", 0.0027, 0.8354, 0.5423], ["N", 0.0001, 0.3306, 0.5419], ["Ga", 0.1668, 0.6675, 0.5041], ["Ga", 0.333, 1.0, 0.504], ["Ga", 0.1676, 0.1659, 0.5042], ["Ga", 0.3345, 0.4994, 0.5039], ["Ga", 0.5004, 0.8332, 0.5033], ["Ga", 0.5009, 0.3333, 0.5043], ["Ga", 0.667, 0.6659, 0.504], ["Ga", 0.8338, 0.999, 0.5033], ["Ga", 0.6661, 0.1669, 0.5039], ["Ga", 0.8337, 0.5003, 0.5038], ["Ga", 0.0002, 0.8336, 0.504], ["Ga", 0.0001, 0.3332, 0.5034], ["N", 0.0, 0.5, 0.4912], ["N", 0.1667, 0.8333, 0.4912], ["N", 0.0, 0.0, 0.4912], ["N", 0.1667, 0.3333, 0.4912], ["N", 0.3333, 0.6667, 0.4912], ["N", 0.3333, 0.1667, 0.4912], ["N", 0.5, 0.5, 0.4912], ["N", 0.6667, 0.8333, 0.4912], ["N", 0.5, 0.0, 0.4912], ["N", 0.6667, 0.3333, 0.4912], ["N", 0.8333, 0.6667, 0.4912], ["N", 0.8333, 0.1667, 0.4912], ["Ga", 0.0, 0.5, 0.4524], ["Ga", 0.1667, 0.8333, 0.4524], ["Ga", 0.0, 0.0, 0.4524], ["Ga", 0.1667, 0.3333, 0.4524], ["Ga", 0.3333, 0.6667, 0.4524], ["Ga", 0.3333, 0.1667, 0.4524], ["Ga", 0.5, 0.5, 0.4524], ["Ga", 0.6667, 0.8333, 0.4524], ["Ga", 0.5, 0.0, 0.4524], ["Ga", 0.6667, 0.3333, 0.4524], ["Ga", 0.8333, 0.6667, 0.4524], ["Ga", 0.8333, 0.1667, 0.4524], ["N", 0.1667, 0.6667, 0.4398], ["N", 0.3333, 1.0, 0.4398], ["N", 0.1667, 0.1667, 0.4398], ["N", 0.3333, 0.5, 0.4398], ["N", 0.5, 0.8333, 0.4398], ["N", 0.5, 0.3333, 0.4398], ["N", 0.6667, 0.6667, 0.4398], ["N", 0.8333, 1.0, 0.4398], ["N", 0.6667, 0.1667, 0.4398], ["N", 0.8333, 0.5, 0.4398], ["N", 0.0, 0.8333, 0.4398], ["N", 1.0, 0.3333, 0.4398], ["Ga", 0.1667, 0.6667, 0.4011], ["Ga", 0.3333, 1.0, 0.4011], ["Ga", 0.1667, 0.1667, 0.4011], ["Ga", 0.3333, 0.5, 0.4011], ["Ga", 0.5, 0.8333, 0.4011], ["Ga", 0.5, 0.3333, 0.4011], ["Ga", 0.6667, 0.6667, 0.4011], ["Ga", 0.8333, 1.0, 0.4011], ["Ga", 0.6667, 0.1667, 0.4011], ["Ga", 0.8333, 0.5, 0.4011], ["Ga", 0.0, 0.8333, 0.4011], ["Ga", 1.0, 0.3333, 0.4011], ["N", 0.0, 0.5, 0.3884], ["N", 0.1667, 0.8333, 0.3884], ["N", 0.0, 0.0, 0.3884], ["N", 0.1667, 0.3333, 0.3884], ["N", 0.3333, 0.6667, 0.3884], ["N", 0.3333, 0.1667, 0.3884], ["N", 0.5, 0.5, 0.3884], ["N", 0.6667, 0.8333, 0.3884], ["N", 0.5, 0.0, 0.3884], ["N", 0.6667, 0.3333, 0.3884], ["N", 0.8333, 0.6667, 0.3884], ["N", 0.8333, 0.1667, 0.3884], ["Ga", 0.0, 0.5, 0.3497], ["Ga", 0.1667, 0.8333, 0.3497], ["Ga", 0.0, 0.0, 0.3497], ["Ga", 0.1667, 0.3333, 0.3497], ["Ga", 0.3333, 0.6667, 0.3497], ["Ga", 0.3333, 0.1667, 0.3497], ["Ga", 0.5, 0.5, 0.3497], ["Ga", 0.6667, 0.8333, 0.3497], ["Ga", 0.5, 0.0, 0.3497], ["Ga", 0.6667, 0.3333, 0.3497], ["Ga", 0.8333, 0.6667, 0.3497], ["Ga", 0.8333, 0.1667, 0.3497], ["N", 0.1667, 0.6667, 0.337], ["N", 0.3333, 1.0, 0.337], ["N", 0.1667, 0.1667, 0.337], ["N", 0.3333, 0.5, 0.337], ["N", 0.5, 0.8333, 0.337], ["N", 0.5, 0.3333, 0.337], ["N", 0.6667, 0.6667, 0.337], ["N", 0.8333, 1.0, 0.337], ["N", 0.6667, 0.1667, 0.337], ["N", 0.8333, 0.5, 0.337], ["N", 0.0, 0.8333, 0.337], ["N", 1.0, 0.3333, 0.337], ["H", 0.3333, 1.0, 0.3168], ["H", 0.1667, 0.1667, 0.3168], ["H", 0.3333, 0.5, 0.3168], ["H", 0.5, 0.8333, 0.3168], ["H", 0.6667, 0.6667, 0.3168], ["H", 0.6667, 0.1667, 0.3168], ["H", 0.8333, 0.5, 0.3168], ["H", 0.0, 0.8333, 0.3168], ["H", 1.0, 0.3333, 0.3168], ["Ga", 0.9996, 0.5044, 0.9999], ["Ga", 0.1606, 0.8378, 0.9998], ["Ga", 0.9977, 0.0021, 0.9988], ["Ga", 0.1641, 0.3406, 0.999], ["Ga", 0.3336, 0.6753, 0.9993], ["Ga", 0.3332, 0.172, 0.0062], ["Ga", 0.4999, 0.5082, 0.0003], ["Ga", 0.6649, 0.8372, 0.9983], ["Ga", 0.5044, 0.0068, 0.9992], ["Ga", 0.6656, 0.3364, 0.0012], ["Ga", 0.8309, 0.6724, 0.9998], ["Ga", 0.83, 0.1717, 0.9987], ["N", 0.1665, 0.6736, 0.0126], ["N", 0.3332, 0.0034, 0.0117], ["N", 0.1648, 0.1719, 0.0119], ["N", 0.331, 0.5056, 0.0124], ["N", 0.4999, 0.8389, 0.0126], ["N", 0.4984, 0.3402, 0.0133], ["N", 0.6655, 0.672, 0.0131], ["N", 0.8326, 0.005, 0.0113], ["N", 0.6661, 0.1701, 0.0137], ["N", 0.8323, 0.5053, 0.0122], ["N", 0.9973, 0.8379, 0.0133], ["N", 0.9975, 0.3359, 0.0128], ["Ga", 0.1669, 0.6672, 0.0511], ["Ga", 0.3337, 0.9984, 0.0516], ["Ga", 0.1643, 0.1672, 0.0516], ["Ga", 0.3329, 0.5009, 0.051], ["Ga", 0.5004, 0.8336, 0.0509], ["Ga", 0.5016, 0.336, 0.0522], ["Ga", 0.667, 0.6681, 0.0513], ["Ga", 0.8326, 0.0005, 0.0504], ["Ga", 0.6671, 0.1666, 0.0515], ["Ga", 0.834, 0.5013, 0.0511], ["Ga", 0.9994, 0.8336, 0.0514], ["Ga", 0.9992, 0.3334, 0.0511], ["N", 0.0, 0.5, 0.0641], ["N", 0.1667, 0.8333, 0.0641], ["N", 0.0, 0.0, 0.0641], ["N", 0.1667, 0.3333, 0.0641], ["N", 0.3333, 0.6667, 0.0641], ["N", 0.3333, 0.1667, 0.0641], ["N", 0.5, 0.5, 0.0641], ["N", 0.6667, 0.8333, 0.0641], ["N", 0.5, 0.0, 0.0641], ["N", 0.6667, 0.3333, 0.0641], ["N", 0.8333, 0.6667, 0.0641], ["N", 0.8333, 0.1667, 0.0641], ["Ga", 0.0, 0.5, 0.1028], ["Ga", 0.1667, 0.8333, 0.1028], ["Ga", 0.0, 0.0, 0.1028], ["Ga", 0.1667, 0.3333, 0.1028], ["Ga", 0.3333, 0.6667, 0.1028], ["Ga", 0.3333, 0.1667, 0.1028], ["Ga", 0.5, 0.5, 0.1028], ["Ga", 0.6667, 0.8333, 0.1028], ["Ga", 0.5, 0.0, 0.1028], ["Ga", 0.6667, 0.3333, 0.1028], ["Ga", 0.8333, 0.6667, 0.1028], ["Ga", 0.8333, 0.1667, 0.1028], ["N", 0.1667, 0.6667, 0.1155], ["N", 0.3333, 1.0, 0.1155], ["N", 0.1667, 0.1667, 0.1155], ["N", 0.3333, 0.5, 0.1155], ["N", 0.5, 0.8333, 0.1155], ["N", 0.5, 0.3333, 0.1155], ["N", 0.6667, 0.6667, 0.1155], ["N", 0.8333, 1.0, 0.1155], ["N", 0.6667, 0.1667, 0.1155], ["N", 0.8333, 0.5, 0.1155], ["N", 0.0, 0.8333, 0.1155], ["N", 1.0, 0.3333, 0.1155], ["Ga", 0.1667, 0.6667, 0.1542], ["Ga", 0.3333, 1.0, 0.1542], ["Ga", 0.1667, 0.1667, 0.1542], ["Ga", 0.3333, 0.5, 0.1542], ["Ga", 0.5, 0.8333, 0.1542], ["Ga", 0.5, 0.3333, 0.1542], ["Ga", 0.6667, 0.6667, 0.1542], ["Ga", 0.8333, 1.0, 0.1542], ["Ga", 0.6667, 0.1667, 0.1542], ["Ga", 0.8333, 0.5, 0.1542], ["Ga", 0.0, 0.8333, 0.1542], ["Ga", 1.0, 0.3333, 0.1542], ["N", 0.0, 0.5, 0.1669], ["N", 0.1667, 0.8333, 0.1669], ["N", 0.0, 0.0, 0.1669], ["N", 0.1667, 0.3333, 0.1669], ["N", 0.3333, 0.6667, 0.1669], ["N", 0.3333, 0.1667, 0.1669], ["N", 0.5, 0.5, 0.1669], ["N", 0.6667, 0.8333, 0.1669], ["N", 0.5, 0.0, 0.1669], ["N", 0.6667, 0.3333, 0.1669], ["N", 0.8333, 0.6667, 0.1669], ["N", 0.8333, 0.1667, 0.1669], ["Ga", 0.0, 0.5, 0.2056], ["Ga", 0.1667, 0.8333, 0.2056], ["Ga", 0.0, 0.0, 0.2056], ["Ga", 0.1667, 0.3333, 0.2056], ["Ga", 0.3333, 0.6667, 0.2056], ["Ga", 0.3333, 0.1667, 0.2056], ["Ga", 0.5, 0.5, 0.2056], ["Ga", 0.6667, 0.8333, 0.2056], ["Ga", 0.5, 0.0, 0.2056], ["Ga", 0.6667, 0.3333, 0.2056], ["Ga", 0.8333, 0.6667, 0.2056], ["Ga", 0.8333, 0.1667, 0.2056], ["N", 0.1667, 0.6667, 0.2183], ["N", 0.3333, 1.0, 0.2183], ["N", 0.1667, 0.1667, 0.2183], ["N", 0.3333, 0.5, 0.2183], ["N", 0.5, 0.8333, 0.2183], ["N", 0.5, 0.3333, 0.2183], ["N", 0.6667, 0.6667, 0.2183], ["N", 0.8333, 1.0, 0.2183], ["N", 0.6667, 0.1667, 0.2183], ["N", 0.8333, 0.5, 0.2183], ["N", 0.0, 0.8333, 0.2183], ["N", 1.0, 0.3333, 0.2183], ["H", 0.3333, 1.0, 0.2384], ["H", 0.1667, 0.1667, 0.2384], ["H", 0.3333, 0.5, 0.2384], ["H", 0.5, 0.8333, 0.2384], ["H", 0.6667, 0.6667, 0.2384], ["H", 0.6667, 0.1667, 0.2384], ["H", 0.8333, 0.5, 0.2384], ["H", 0.0, 0.8333, 0.2384], ["H", 1.0, 0.3333, 0.2384], ["Sc", 0.1556, 0.6857, 0.9432], ["O", 0.0096, 0.5422, 0.7972], ["O", 0.7165, 0.3611, 0.5922], ["O", 0.5165, 0.4548, 0.8698], ["Sc", 0.5156, 0.8671, 0.938], ["O", 0.6433, 0.8136, 0.5909], ["O", 0.6841, 0.5065, 0.6354], ["O", 0.7998, 0.3721, 0.6527], ["Nb", 0.6562, 0.1987, 0.9399], ["Sc", 0.5538, 0.33, 0.6126], ["Sc", 0.8309, 0.5234, 0.8999], ["O", 0.5261, 0.1569, 0.6349], ["O", 0.5239, 0.4806, 0.6782], ["Nb", 0.1195, 0.4638, 0.8848], ["Nb", 0.4385, 0.5633, 0.6618], ["O", 0.4589, 0.9591, 0.8683], ["O", 0.8147, 0.813, 0.9217], ["O", 0.506, 0.6791, 0.9223], ["Sc", 0.346, 0.0143, 0.6168], ["O", 0.865, 0.6985, 0.877], ["O", 0.9085, 0.1682, 0.6389], ["O", 0.1338, 0.8331, 0.9635], ["O", 0.1761, 0.5358, 0.9204], ["O", 0.3308, 0.3613, 0.9181], ["Nb", 0.2129, 0.6577, 0.6668], ["O", 0.6332, 0.3055, 0.9664], ["O", 0.0776, 0.9691, 0.909], ["O", 0.1458, 0.7326, 0.6896], ["O", 0.8573, 0.6818, 0.5917], ["O", 0.8253, 0.1968, 0.9626], ["O", 0.5015, 0.5276, 0.9641], ["O", 0.3256, 0.1944, 0.8822], ["Nb", 0.8516, 0.0313, 0.6151], ["O", 0.816, 0.1236, 0.5883], ["O", 0.0449, 0.288, 0.9048], ["O", 0.7973, 0.5413, 0.763], ["O", 0.3319, 0.6449, 0.5923], ["O", 0.7912, 0.0049, 0.8013], ["O", 0.253, 0.6599, 0.8712], ["Nb", 0.0221, 0.8579, 0.6183], ["O", 0.1757, 0.9875, 0.6365], ["O", 0.8651, 0.5637, 0.6999], ["Nb", 0.8224, 0.1723, 0.7844], ["Nb", 0.9849, 0.8772, 0.8674], ["O", 0.7229, 0.5029, 0.8228], ["O", 0.1543, 0.8731, 0.8634], ["O", 0.1624, 0.3557, 0.9627], ["Sc", 0.8791, 0.5072, 0.6215], ["O", 0.8181, 0.3467, 0.9226], ["O", 0.1637, 0.8655, 0.592], ["O", 0.6969, 0.0921, 0.687], ["Sc", 0.639, 0.1392, 0.8743], ["O", 0.653, 0.5188, 0.919], ["O", 0.4666, 0.9452, 0.5908], ["Nb", 0.2473, 0.3429, 0.8258], ["O", 0.9964, 0.6873, 0.9221], ["O", 0.9671, 0.4742, 0.8772], ["O", 0.1064, 0.1672, 0.8203], ["Nb", 0.8201, 0.4791, 0.7929], ["O", 0.0188, 0.5125, 0.9639], ["Nb", 0.2903, 0.8365, 0.8808], ["Sc", 0.1125, 0.4784, 0.776], ["O", 0.647, 0.8266, 0.9622], ["O", 0.847, 0.8581, 0.6301], ["O", 0.3546, 0.8027, 0.6378], ["O", 0.521, 0.2152, 0.9185], ["O", 0.0076, 0.0727, 0.8696], ["O", 0.1146, 0.4916, 0.6867], ["O", 0.7332, 0.2823, 0.7889], ["Sc", 0.9895, 0.3441, 0.9421], ["O", 0.9855, 0.2799, 0.7662], ["O", 0.6688, 0.353, 0.8783], ["O", 0.0124, 0.9926, 0.9628], ["O", 0.5703, 0.1982, 0.8398], ["O", 0.3845, 0.6678, 0.6821], ["O", 0.106, 0.5833, 0.7431], ["Nb", 0.9879, 0.8501, 0.939], ["O", 0.8202, 0.6981, 0.964], ["O", 0.9916, 0.006, 0.5925], ["O", 0.6552, 0.9746, 0.6312], ["O", 0.6231, 0.2866, 0.7048], ["Nb", 0.8981, 0.0771, 0.8352], ["O", 0.3346, 0.6903, 0.9624], ["Sc", 0.688, 0.6597, 0.6126], ["O", 0.0221, 0.4963, 0.5914], ["Nb", 0.178, 0.4905, 0.6095], ["O", 0.6295, 0.0457, 0.915], ["O", 0.3182, 0.8347, 0.9172], ["O", 0.5327, 0.4926, 0.5923], ["Nb", 0.7153, 0.1956, 0.7167], ["O", 0.5474, 0.6927, 0.6362], ["Nb", 0.4726, 0.3416, 0.9005], ["Sc", 0.6995, 0.4471, 0.6778], ["O", 0.0935, 0.5479, 0.6374], ["O", 0.7028, 0.1083, 0.7497], ["Nb", 0.6557, 0.6701, 0.9389], ["O", 0.2489, 0.4575, 0.7991], ["O", 0.4125, 0.335, 0.8233], ["O", 0.3824, 0.1714, 0.592], ["O", 0.5271, 0.0173, 0.9631], ["Nb", 0.5792, 0.3656, 0.8436], ["Sc", 0.149, 0.1765, 0.8982], ["Nb", 0.5007, 0.8317, 0.6143], ["O", 0.8976, 0.343, 0.7172], ["Nb", 0.0131, 0.5411, 0.7114], ["O", 0.9042, 0.8907, 0.8362], ["Sc", 0.7091, 0.1668, 0.6506], ["Sc", 0.331, 0.511, 0.943], ["O", 0.7708, 0.0838, 0.8576], ["O", 0.1998, 0.3895, 0.8591], ["O", 0.9795, 0.701, 0.6371], ["O", 0.9244, 0.2474, 0.818], ["O", 0.1501, 0.3366, 0.5909], ["O", 0.2801, 0.4626, 0.64]]}, "structure_after_r2scan": {"lattice_angstrom": [[9.567, 5.524, 0.0], [-9.567, 5.524, 0.0], [0.0, 0.0, 50.532]], "sites_fractional": [["Ga", 0.0028, 0.4975, 0.5548], ["Ga", 0.1678, 0.8349, 0.5559], ["Ga", 0.0019, 0.9996, 0.5557], ["Ga", 0.1668, 0.3292, 0.5544], ["Ga", 0.3362, 0.6633, 0.5538], ["Ga", 0.3418, 0.1672, 0.5563], ["Ga", 0.5057, 0.4966, 0.5566], ["Ga", 0.6688, 0.8305, 0.5543], ["Ga", 0.4993, 0.9951, 0.5548], ["Ga", 0.6766, 0.3361, 0.5563], ["Ga", 0.8399, 0.6674, 0.5554], ["Ga", 0.8328, 0.1614, 0.5536], ["N", 0.1703, 0.6677, 0.5432], ["N", 0.3355, 0.9985, 0.5426], ["N", 0.1722, 0.1653, 0.5436], ["N", 0.3371, 0.4963, 0.543], ["N", 0.5016, 0.8302, 0.5422], ["N", 0.5072, 0.3326, 0.5428], ["N", 0.6703, 0.6644, 0.5428], ["N", 0.835, 0.9956, 0.5416], ["N", 0.6655, 0.1638, 0.5431], ["N", 0.8399, 0.5014, 0.5423], ["N", 0.0034, 0.835, 0.5424], ["N", 0.0004, 0.33, 0.5421], ["Ga", 0.1669, 0.6674, 0.5041], ["Ga", 0.3333, 1.0, 0.5041], ["Ga", 0.1676, 0.166, 0.5043], ["Ga", 0.3345, 0.4993, 0.504], ["Ga", 0.5005, 0.8333, 0.5035], ["Ga", 0.5011, 0.3333, 0.5044], ["Ga", 0.6671, 0.666, 0.5042], ["Ga", 0.8338, 0.999, 0.5035], ["Ga", 0.666, 0.1667, 0.5041], ["Ga", 0.8338, 0.5003, 0.5039], ["Ga", 0.0002, 0.8336, 0.504], ["Ga", 0.0001, 0.3331, 0.5036], ["N", 0.0, 0.5, 0.4912], ["N", 0.1667, 0.8333, 0.4912], ["N", 0.0, 0.0, 0.4912], ["N", 0.1667, 0.3333, 0.4912], ["N", 0.3333, 0.6667, 0.4912], ["N", 0.3333, 0.1667, 0.4912], ["N", 0.5, 0.5, 0.4912], ["N", 0.6667, 0.8333, 0.4912], ["N", 0.5, 0.0, 0.4912], ["N", 0.6667, 0.3333, 0.4912], ["N", 0.8333, 0.6667, 0.4912], ["N", 0.8333, 0.1667, 0.4912], ["Ga", 0.0, 0.5, 0.4524], ["Ga", 0.1667, 0.8333, 0.4524], ["Ga", 0.0, 0.0, 0.4524], ["Ga", 0.1667, 0.3333, 0.4524], ["Ga", 0.3333, 0.6667, 0.4524], ["Ga", 0.3333, 0.1667, 0.4524], ["Ga", 0.5, 0.5, 0.4524], ["Ga", 0.6667, 0.8333, 0.4524], ["Ga", 0.5, 0.0, 0.4524], ["Ga", 0.6667, 0.3333, 0.4524], ["Ga", 0.8333, 0.6667, 0.4524], ["Ga", 0.8333, 0.1667, 0.4524], ["N", 0.1667, 0.6667, 0.4398], ["N", 0.3333, 1.0, 0.4398], ["N", 0.1667, 0.1667, 0.4398], ["N", 0.3333, 0.5, 0.4398], ["N", 0.5, 0.8333, 0.4398], ["N", 0.5, 0.3333, 0.4398], ["N", 0.6667, 0.6667, 0.4398], ["N", 0.8333, 1.0, 0.4398], ["N", 0.6667, 0.1667, 0.4398], ["N", 0.8333, 0.5, 0.4398], ["N", 0.0, 0.8333, 0.4398], ["N", 1.0, 0.3333, 0.4398], ["Ga", 0.1667, 0.6667, 0.4011], ["Ga", 0.3333, 1.0, 0.4011], ["Ga", 0.1667, 0.1667, 0.4011], ["Ga", 0.3333, 0.5, 0.4011], ["Ga", 0.5, 0.8333, 0.4011], ["Ga", 0.5, 0.3333, 0.4011], ["Ga", 0.6667, 0.6667, 0.4011], ["Ga", 0.8333, 1.0, 0.4011], ["Ga", 0.6667, 0.1667, 0.4011], ["Ga", 0.8333, 0.5, 0.4011], ["Ga", 0.0, 0.8333, 0.4011], ["Ga", 1.0, 0.3333, 0.4011], ["N", 0.0, 0.5, 0.3884], ["N", 0.1667, 0.8333, 0.3884], ["N", 0.0, 0.0, 0.3884], ["N", 0.1667, 0.3333, 0.3884], ["N", 0.3333, 0.6667, 0.3884], ["N", 0.3333, 0.1667, 0.3884], ["N", 0.5, 0.5, 0.3884], ["N", 0.6667, 0.8333, 0.3884], ["N", 0.5, 0.0, 0.3884], ["N", 0.6667, 0.3333, 0.3884], ["N", 0.8333, 0.6667, 0.3884], ["N", 0.8333, 0.1667, 0.3884], ["Ga", 0.0, 0.5, 0.3497], ["Ga", 0.1667, 0.8333, 0.3497], ["Ga", 0.0, 0.0, 0.3497], ["Ga", 0.1667, 0.3333, 0.3497], ["Ga", 0.3333, 0.6667, 0.3497], ["Ga", 0.3333, 0.1667, 0.3497], ["Ga", 0.5, 0.5, 0.3497], ["Ga", 0.6667, 0.8333, 0.3497], ["Ga", 0.5, 0.0, 0.3497], ["Ga", 0.6667, 0.3333, 0.3497], ["Ga", 0.8333, 0.6667, 0.3497], ["Ga", 0.8333, 0.1667, 0.3497], ["N", 0.1667, 0.6667, 0.337], ["N", 0.3333, 1.0, 0.337], ["N", 0.1667, 0.1667, 0.337], ["N", 0.3333, 0.5, 0.337], ["N", 0.5, 0.8333, 0.337], ["N", 0.5, 0.3333, 0.337], ["N", 0.6667, 0.6667, 0.337], ["N", 0.8333, 1.0, 0.337], ["N", 0.6667, 0.1667, 0.337], ["N", 0.8333, 0.5, 0.337], ["N", 0.0, 0.8333, 0.337], ["N", 1.0, 0.3333, 0.337], ["H", 0.3333, 1.0, 0.3168], ["H", 0.1667, 0.1667, 0.3168], ["H", 0.3333, 0.5, 0.3168], ["H", 0.5, 0.8333, 0.3168], ["H", 0.6667, 0.6667, 0.3168], ["H", 0.6667, 0.1667, 0.3168], ["H", 0.8333, 0.5, 0.3168], ["H", 0.0, 0.8333, 0.3168], ["H", 1.0, 0.3333, 0.3168], ["Ga", 0.9976, 0.5006, 1.0], ["Ga", 0.1582, 0.8336, 0.9993], ["Ga", 0.9963, 0.9985, 0.9986], ["Ga", 0.162, 0.3371, 0.9992], ["Ga", 0.3314, 0.6717, 0.9989], ["Ga", 0.3324, 0.1696, 0.0057], ["Ga", 0.4973, 0.5048, 0.0001], ["Ga", 0.6626, 0.8337, 0.9981], ["Ga", 0.5024, 0.0034, 0.9993], ["Ga", 0.6644, 0.3334, 0.0018], ["Ga", 0.8283, 0.669, 0.9996], ["Ga", 0.8275, 0.1677, 0.999], ["N", 0.1648, 0.6706, 0.0124], ["N", 0.3309, 0.0003, 0.0115], ["N", 0.1634, 0.1683, 0.0118], ["N", 0.3292, 0.503, 0.0123], ["N", 0.498, 0.8355, 0.0124], ["N", 0.4971, 0.3379, 0.0134], ["N", 0.6632, 0.6691, 0.013], ["N", 0.8311, 0.0011, 0.0112], ["N", 0.664, 0.1665, 0.0139], ["N", 0.8311, 0.5032, 0.0123], ["N", 0.9954, 0.8343, 0.0131], ["N", 0.9954, 0.3325, 0.0129], ["Ga", 0.1668, 0.667, 0.0509], ["Ga", 0.3333, 0.998, 0.0514], ["Ga", 0.1641, 0.1669, 0.0514], ["Ga", 0.3326, 0.5009, 0.0508], ["Ga", 0.5, 0.8331, 0.0508], ["Ga", 0.5011, 0.3357, 0.0521], ["Ga", 0.6667, 0.6678, 0.0511], ["Ga", 0.8324, 0.9998, 0.0503], ["Ga", 0.6668, 0.166, 0.0516], ["Ga", 0.834, 0.5014, 0.051], ["Ga", 0.9991, 0.8332, 0.0512], ["Ga", 0.9989, 0.333, 0.051], ["N", 0.0, 0.5, 0.0641], ["N", 0.1667, 0.8333, 0.0641], ["N", 0.0, 0.0, 0.0641], ["N", 0.1667, 0.3333, 0.0641], ["N", 0.3333, 0.6667, 0.0641], ["N", 0.3333, 0.1667, 0.0641], ["N", 0.5, 0.5, 0.0641], ["N", 0.6667, 0.8333, 0.0641], ["N", 0.5, 0.0, 0.0641], ["N", 0.6667, 0.3333, 0.0641], ["N", 0.8333, 0.6667, 0.0641], ["N", 0.8333, 0.1667, 0.0641], ["Ga", 0.0, 0.5, 0.1028], ["Ga", 0.1667, 0.8333, 0.1028], ["Ga", 0.0, 0.0, 0.1028], ["Ga", 0.1667, 0.3333, 0.1028], ["Ga", 0.3333, 0.6667, 0.1028], ["Ga", 0.3333, 0.1667, 0.1028], ["Ga", 0.5, 0.5, 0.1028], ["Ga", 0.6667, 0.8333, 0.1028], ["Ga", 0.5, 0.0, 0.1028], ["Ga", 0.6667, 0.3333, 0.1028], ["Ga", 0.8333, 0.6667, 0.1028], ["Ga", 0.8333, 0.1667, 0.1028], ["N", 0.1667, 0.6667, 0.1155], ["N", 0.3333, 1.0, 0.1155], ["N", 0.1667, 0.1667, 0.1155], ["N", 0.3333, 0.5, 0.1155], ["N", 0.5, 0.8333, 0.1155], ["N", 0.5, 0.3333, 0.1155], ["N", 0.6667, 0.6667, 0.1155], ["N", 0.8333, 1.0, 0.1155], ["N", 0.6667, 0.1667, 0.1155], ["N", 0.8333, 0.5, 0.1155], ["N", 0.0, 0.8333, 0.1155], ["N", 1.0, 0.3333, 0.1155], ["Ga", 0.1667, 0.6667, 0.1542], ["Ga", 0.3333, 1.0, 0.1542], ["Ga", 0.1667, 0.1667, 0.1542], ["Ga", 0.3333, 0.5, 0.1542], ["Ga", 0.5, 0.8333, 0.1542], ["Ga", 0.5, 0.3333, 0.1542], ["Ga", 0.6667, 0.6667, 0.1542], ["Ga", 0.8333, 1.0, 0.1542], ["Ga", 0.6667, 0.1667, 0.1542], ["Ga", 0.8333, 0.5, 0.1542], ["Ga", 0.0, 0.8333, 0.1542], ["Ga", 1.0, 0.3333, 0.1542], ["N", 0.0, 0.5, 0.1669], ["N", 0.1667, 0.8333, 0.1669], ["N", 0.0, 0.0, 0.1669], ["N", 0.1667, 0.3333, 0.1669], ["N", 0.3333, 0.6667, 0.1669], ["N", 0.3333, 0.1667, 0.1669], ["N", 0.5, 0.5, 0.1669], ["N", 0.6667, 0.8333, 0.1669], ["N", 0.5, 0.0, 0.1669], ["N", 0.6667, 0.3333, 0.1669], ["N", 0.8333, 0.6667, 0.1669], ["N", 0.8333, 0.1667, 0.1669], ["Ga", 0.0, 0.5, 0.2056], ["Ga", 0.1667, 0.8333, 0.2056], ["Ga", 0.0, 0.0, 0.2056], ["Ga", 0.1667, 0.3333, 0.2056], ["Ga", 0.3333, 0.6667, 0.2056], ["Ga", 0.3333, 0.1667, 0.2056], ["Ga", 0.5, 0.5, 0.2056], ["Ga", 0.6667, 0.8333, 0.2056], ["Ga", 0.5, 0.0, 0.2056], ["Ga", 0.6667, 0.3333, 0.2056], ["Ga", 0.8333, 0.6667, 0.2056], ["Ga", 0.8333, 0.1667, 0.2056], ["N", 0.1667, 0.6667, 0.2183], ["N", 0.3333, 1.0, 0.2183], ["N", 0.1667, 0.1667, 0.2183], ["N", 0.3333, 0.5, 0.2183], ["N", 0.5, 0.8333, 0.2183], ["N", 0.5, 0.3333, 0.2183], ["N", 0.6667, 0.6667, 0.2183], ["N", 0.8333, 1.0, 0.2183], ["N", 0.6667, 0.1667, 0.2183], ["N", 0.8333, 0.5, 0.2183], ["N", 0.0, 0.8333, 0.2183], ["N", 1.0, 0.3333, 0.2183], ["H", 0.3333, 1.0, 0.2384], ["H", 0.1667, 0.1667, 0.2384], ["H", 0.3333, 0.5, 0.2384], ["H", 0.5, 0.8333, 0.2384], ["H", 0.6667, 0.6667, 0.2384], ["H", 0.6667, 0.1667, 0.2384], ["H", 0.8333, 0.5, 0.2384], ["H", 0.0, 0.8333, 0.2384], ["H", 1.0, 0.3333, 0.2384], ["Sc", 0.1452, 0.6717, 0.9427], ["O", 0.0044, 0.5184, 0.799], ["O", 0.7162, 0.3598, 0.5923], ["O", 0.5125, 0.44, 0.8693], ["Sc", 0.5057, 0.8552, 0.9379], ["O", 0.648, 0.8146, 0.5913], ["O", 0.6841, 0.5045, 0.6354], ["O", 0.7982, 0.3679, 0.6525], ["Nb", 0.6448, 0.1887, 0.9403], ["Sc", 0.5536, 0.3293, 0.6129], ["Sc", 0.8184, 0.5039, 0.9005], ["O", 0.5242, 0.1547, 0.6347], ["O", 0.5255, 0.4764, 0.679], ["Nb", 0.1057, 0.4396, 0.885], ["Nb", 0.4422, 0.5596, 0.6624], ["O", 0.4485, 0.932, 0.867], ["O", 0.8072, 0.8044, 0.9214], ["O", 0.4981, 0.6694, 0.9222], ["Sc", 0.3453, 0.0143, 0.6161], ["O", 0.8518, 0.6779, 0.8774], ["O", 0.9076, 0.1598, 0.6392], ["O", 0.128, 0.8217, 0.9632], ["O", 0.1623, 0.5174, 0.9202], ["O", 0.3205, 0.3498, 0.9172], ["Nb", 0.2098, 0.6394, 0.6682], ["O", 0.6316, 0.2988, 0.9672], ["O", 0.0706, 0.9545, 0.9084], ["O", 0.1454, 0.719, 0.6904], ["O", 0.8585, 0.6792, 0.5918], ["O", 0.8172, 0.1839, 0.963], ["O", 0.4934, 0.5185, 0.964], ["O", 0.3177, 0.1787, 0.8816], ["Nb", 0.8475, 0.0252, 0.6151], ["O", 0.8186, 0.1253, 0.5887], ["O", 0.0296, 0.2663, 0.9058], ["O", 0.7989, 0.5207, 0.7636], ["O", 0.3341, 0.6442, 0.5921], ["O", 0.7845, 0.9825, 0.7996], ["O", 0.2419, 0.6303, 0.8708], ["Nb", 0.0222, 0.855, 0.6181], ["O", 0.1757, 0.9865, 0.6361], ["O", 0.864, 0.5548, 0.7013], ["Nb", 0.817, 0.1518, 0.784], ["Nb", 0.974, 0.8536, 0.8673], ["O", 0.7162, 0.4795, 0.8233], ["O", 0.1421, 0.8458, 0.8635], ["O", 0.1573, 0.3479, 0.9631], ["Sc", 0.8783, 0.5049, 0.6214], ["O", 0.809, 0.3361, 0.9237], ["O", 0.165, 0.8629, 0.592], ["O", 0.6976, 0.0828, 0.6864], ["Sc", 0.6287, 0.1117, 0.8734], ["O", 0.6433, 0.5078, 0.9189], ["O", 0.4655, 0.9423, 0.5913], ["Nb", 0.2378, 0.3143, 0.8274], ["O", 0.9837, 0.6723, 0.9226], ["O", 0.9542, 0.4515, 0.8777], ["O", 0.0965, 0.1409, 0.8208], ["Nb", 0.8156, 0.4569, 0.7938], ["O", 0.0127, 0.5015, 0.9642], ["Nb", 0.2799, 0.8093, 0.8794], ["Sc", 0.11, 0.46, 0.7775], ["O", 0.6392, 0.8175, 0.9621], ["O", 0.8482, 0.8556, 0.6302], ["O", 0.3535, 0.7875, 0.6383], ["O", 0.5024, 0.2061, 0.9221], ["O", 0.9902, 0.0463, 0.8692], ["O", 0.1135, 0.4771, 0.688], ["O", 0.7275, 0.2605, 0.7897], ["Sc", 0.9808, 0.3298, 0.9425], ["O", 0.9823, 0.2643, 0.7666], ["O", 0.6509, 0.3274, 0.8799], ["O", 0.0069, 0.9817, 0.9627], ["O", 0.5686, 0.179, 0.8401], ["O", 0.3874, 0.6606, 0.6833], ["O", 0.1018, 0.5696, 0.7444], ["Nb", 0.9807, 0.8397, 0.9386], ["O", 0.8122, 0.688, 0.9637], ["O", 0.9892, 0.0003, 0.5923], ["O", 0.6524, 0.971, 0.6314], ["O", 0.6234, 0.2771, 0.7041], ["Nb", 0.8861, 0.0483, 0.8346], ["O", 0.3278, 0.6818, 0.962], ["Sc", 0.6891, 0.6579, 0.6128], ["O", 0.025, 0.4991, 0.5914], ["Nb", 0.179, 0.4916, 0.6099], ["O", 0.6159, 0.0371, 0.9145], ["O", 0.3071, 0.8148, 0.9158], ["O", 0.534, 0.4918, 0.5923], ["Nb", 0.7137, 0.1842, 0.7164], ["O", 0.5492, 0.69, 0.6365], ["Nb", 0.4621, 0.326, 0.9004], ["Sc", 0.7002, 0.441, 0.6785], ["O", 0.0884, 0.5388, 0.6381], ["O", 0.6986, 0.0956, 0.7487], ["Nb", 0.6488, 0.6601, 0.9385], ["O", 0.2383, 0.4335, 0.802], ["O", 0.4017, 0.3054, 0.8242], ["O", 0.3828, 0.1725, 0.5919], ["O", 0.5204, 0.008, 0.9632], ["Nb", 0.5706, 0.3438, 0.8439], ["Sc", 0.1385, 0.1633, 0.8961], ["Nb", 0.4986, 0.8257, 0.6147], ["O", 0.8958, 0.3313, 0.7176], ["Nb", 0.0103, 0.53, 0.713], ["O", 0.8928, 0.8634, 0.8357], ["Sc", 0.7063, 0.1623, 0.6508], ["Sc", 0.323, 0.4995, 0.9424], ["O", 0.7541, 0.049, 0.8565], ["O", 0.1832, 0.3486, 0.8617], ["O", 0.9794, 0.6988, 0.6372], ["O", 0.9126, 0.2199, 0.8183], ["O", 0.1529, 0.3388, 0.5913], ["O", 0.2807, 0.4674, 0.6407]]}, "definitions": "The barrier for holes is the channel's valence edge less the insulator's, and that for electrons is the insulator's conduction edge less the channel's. By our own rule, the glass's valence edge passes over one filled level for every 20 anions, which in oxides usually puts it 0.2 to 0.7 eV under the highest, and with nitrogen can put it further. Its conduction edge passes over up to as many empty levels that are spread over fewer than ten atoms.", "run_times": ["r²SCAN and HSE06 on the channel's crystal (4 atoms): 11 s on 16 vCPUs (Intel Xeon).", "melt, quench and vibrations of the glass with PET-MAD, 6 runs (99 atoms): 2,027 to 2,210 s each on 4 vCPUs (AMD EPYC).", "r²SCAN relaxation of the glass in the DFT code, 6 runs (99 atoms): 274 to 519 s each on 16 vCPUs (AMD EPYC, Intel Xeon).", "levels of the glass in the DFT code, once with HSE06 and twice with dielectric-dependent PBE0, 6 runs (99 atoms): 221 to 609 s each on 16 vCPUs (AMD EPYC, Intel Xeon).", "melt and quench of the insulator on the channel with PET-MAD, 10 runs (282 atoms): 1,311 to 2,755 s each on 16 vCPUs (AMD EPYC).", "r²SCAN relaxation of the stack in the DFT code, 10 runs (372 atoms): 383 to 1,367 s each on 16 vCPUs (AMD EPYC, Intel Xeon)."]}